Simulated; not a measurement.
{"formula": "HgCd2SeS2", "space_group": "Cmc2_1", "property": "point defect", "of": {"defect": "Li on Cd's site"}, "method": {"name": "r²SCAN+rVV10 supercell at one k-point, searched from several starting structures in PBEsol, corrected for its size, and set against HSE06's band edges", "program": "VASP 6.6.1, with our DFT code for the band edges and the permittivity, and pydefect 0.10.1 for the correction", "known_error": "Twenty-four acceptors' levels were 0.26 eV from measured ones on average, and mostly too deep; formation energies were 0.5 eV off for Schottky and Frenkel pairs, nearly all in halides, and a like calculation of neutral oxygen vacancies was 0.8 eV off."}, "notes": ["Charges from +1 to −1 were calculated, in a supercell of 48 atoms whose images lie 10.0 Å apart. There, at one mean-value k-point, away from Γ, VASP relaxed ten defect structures with PBEsol, and then, with r²SCAN+rVV10, the best at each charge that the defect held. A relaxation stops, often at its first step in the second functional, once it is predicted to gain under 4 meV more in the first or 8 meV in the second, and that gain is counted. One that runs out of steps may have up to 50 meV left. The size correction (after Kumagai and Oba) uses a static permittivity of 11.2 to 13.3 by axis.", "The remaining notes are on the crystal's structure and ground state.", "Without spin–orbit coupling, a narrow gap in r²SCAN+rVV10 of a compound of Sb, Te, Hg or Tl can be too wide as well as too narrow."], "caution": "Some of these results are doubtful; see the notes after them.", "values": {"host_band_gap_eV": 1.39, "stable_charges": [1, -1], "further_charges_may_be_stable": true, "transition_levels": [{"charges": "+1/-1", "above_valence_band_eV": 0.05, "below_conduction_band_eV": 1.34}], "formation_energy_with_fermi_level_at_valence_band_top_eV": {"+1": 0.96, "-1": 1.07}, "formation_energy_with_fermi_level_in_mid_gap_eV": 0.38, "growth_for_these_energies": {"favours_the_defect": "most", "chemical_potentials_from_elements_at_0_K_eV": {"Li": -2.27, "Cd": -1.57}, "in_equilibrium_with": ["the phases into which the crystal would decompose, in its place", "elemental S", "solid CdS from the Materials Project", "solid Li₂S from the Materials Project"]}}, "structure": {"cell": {"a": 12.623, "b": 7.278, "c": 6.87}, "sites": [["Hg", "4a", 0, 0.1774, 0], ["Cd", "8b", 0.1722, 0.3383, 0.4831], ["Se", "4a", 0, 0.1718, 0.6115], ["S", "8b", 0.1696, 0.3363, 0.114]], "relaxed_in": "r²SCAN+rVV10", "starting_structure": "a calculated one from the Alexandria database"}, "ground_state": {"method": "r²SCAN+rVV10", "program": "our DFT code", "energy_above_hull_meV_per_atom": 29, "magnetic_order": "none"}, "notes_on_the_results": {"notes": ["Aligned by the mean electrostatic potential, HSE06's valence-band top lies 0.32 eV below r²SCAN+rVV10's, and its conduction-band bottom 0.27 eV above r²SCAN+rVV10's, whose gap is 0.80 eV with the supercell's settings. These values leave out spin–orbit coupling, which narrows the ground state's gap by 0.03 eV. Unless it is said below, a deep level stays put while those edges move, so its depth changes by that edge's shift.", "The level (+1/−1) takes more than one electron at once, but there the charge 0 lies 0.00 eV higher by a hydrogen-like estimate, so near that a negative U isn't shown.", "At a charge of −1, it has 3 S at 2.43 Å and 1 Se at 2.58 Å, where Cd had 3 S at 2.53 Å and 1 Se at 2.64 Å. At a charge of +1, it has 3 S at 2.31 to 2.42 Å and 1 Se at 2.43 Å, where Cd had 3 S at 2.53 Å and 1 Se at 2.64 Å, and lies 0.4 Å off the site, and 2 S atoms have moved 1.1 Å off their sites, and two S have formed a bond of 2.11 Å.", "These energies put the crystal 29 meV per atom above its competing phases of other formulas, which is within the functional's error, so it is taken as level with them, which narrows the chemical potentials' range or fixes them.", "With the Fermi level less than 0.32 eV below the conduction-band bottom its energy is below zero, so it would form until it had pushed the Fermi level back.", "The level (+1/−1) lies inside r²SCAN's own valence band, and would leave the gap if it moved with that edge to HSE06's. The level (+1/−1) lies so near the valence-band top that the charge +1 may not be stable. This Li has no valence electron left to give once the defect's charge is −1, so at +1 the further holes are on the host's atoms. Only the nearest neighbours are listed, so longer bonds may be left out."]}, "run_times": {"this_property": ["Our DFT code, r²SCAN single point, 2 runs (12 atoms): 14 s (36 k-points) and 27 s (120 k-points) on 4 vCPUs (AMD EPYC).", "Our DFT code, r²SCAN single point with band energies (12 atoms, 72 k-points, bands at 84 k-points): 18 s on 16 vCPUs (AMD EPYC).", "Our DFT code, r²SCAN single point with band energies (12 atoms, 72 k-points, bands at 4 k-points): 24 s on 4 vCPUs (AMD EPYC).", "Our DFT code, HSE06 single point (12 atoms, 60 k-points): 1.8 min on 16 vCPUs (AMD EPYC).", "Our DFT code, r²SCAN single point with band energies (12 atoms, 64 k-points, bands at 4 k-points): 17 s on 4 vCPUs (AMD EPYC).", "Our DFT code, r²SCAN DFPT Γ-point phonons, permittivity and Born charges with their ground state (12 atoms, 72 k-points, further k-points of its own for the field's response): 1.8 min on 16 vCPUs (AMD EPYC).", "pydefect, finite-size charge corrections, 9 runs: 2 s each on 4 vCPUs, summing to 18 s.", "Its runs, timed or not, include those on the perfect crystal, and any on an element, but not those behind its hull of competing phases."]}}